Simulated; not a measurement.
{"formula": "C4H8Cl2NpO3", "space_group": "C2/c", "property": "phonon spectrum", "method": {"name": "harmonic phonons by finite displacements in r²SCAN+rVV10", "program": "The DFT code for the forces and phonopy 4.13 for the interpolation, with our own scripts for the force constants and sums", "known_error": "In our tests of r²SCAN on magnetic insulators, mostly with a U, the highest optical frequency at Γ, without any longitudinal shift, was typically 1% from the measured one and at worst 35% (17 crystals), and the entropy, which lacks the spins' part, up to 22% too low (4)."}, "notes": ["The force constants are from frozen waves at 6 distinct wavevectors, on a superlattice that is at least 14 Å across.", "The LO–TO splitting is from Born charges and ε∞ found by perturbation theory with PBEsol+U, on the crystal as relaxed in PBEsol+U, with a U of 4 eV on Np, so the longitudinal modes and the highest frequency are less sure than the rest.", "The sums over the modes are given whether or not the crystal survives to each temperature, and leave out anharmonicity, thermal expansion and the spins' part.", "An instability between the calculated wavevectors could be missed, as could a weak one to a uniform strain.", "The Debye temperature is that of a Debye spectrum with the same mean frequency, and can lie far from the usual one, which rests on the sound waves.", "The dispersion's lines are in the reciprocal axes of the conventional cell, and run from Γ up to the wave that doubles the primitive cell. A point with * is interpolated, which is least sure for the lowest branches, and can make a real mode imaginary. At ζ = 0 the longitudinal modes have their shift for that direction. Only the lowest and the highest modes are listed, and … stands for the rest.", "Wavevectors q are in the reciprocal axes of the conventional cell.", "The vibrations are calculated without spin–orbit coupling, which can shift them with such heavy atoms.", "We haven't tested the vibrations of any compound of Np, Pu, Am or Cm against measurement.", "The remaining notes are on the crystal's structure and ground state.", "A partly filled 5f shell has several states in r²SCAN, and a calculation can end in one that is up to 0.1 eV per atom above the lowest, with another gap and another ranking of the magnetic orders.", "The ground state's moments on neptunium are the spins alone, without the orbital moments that spin–orbit coupling brings. The real moments on neptunium, and their order, may be quite different, or they may vanish.", "r²SCAN puts the filled 5f levels of neptunium too high and the empty ones too low, so the real gap may be much wider than r²SCAN's.", "With spin–orbit coupling a gap in r²SCAN+rVV10 is usually too narrow, so it needn't be nearer the real one than the gap without.", "r²SCAN+rVV10 can choose the wrong magnetic order, or give one to a crystal that really has none."], "caution": "The crystal's structure or ground state is in some doubt; see the notes after the results.", "values": {"has_imaginary_modes": false, "highest_frequency_cm-1": 3140, "optical_frequencies_at_gamma_cm-1": [45, 51, 59, 60, 60, 64, 81, 84, 86, 90, 103, 111, 115, 126, 138, 144, 158, 164, 170, 172, 178, 181, 184, 190, 192, 197, 203, 212, 220, 233, 259, 266, 273, 281, 282, 286, 286, 287, 295, 569, 572, 682, 686, 836, 840, 843, 845, 849, 851, 871, 882, 910, 913, 932, 932, 954, 962, 973, 974, 998, 1005, 1044, 1046, 1145, 1148, 1178, 1179, 1182, 1185, 1245, 1253, 1261, 1264, 1305, 1306, 1328, 1328, 1357, 1360, 1372, 1374, 1462, 1466, 1472, 1480, 1486, 1489, 1496, 1500, 3047, 3047, 3048, 3048, 3056, 3057, 3063, 3067, 3123, 3124, 3127, 3127, 3137, 3138, 3138, 3139], "frequencies_at_zone_boundary_cm-1": {"q = (1, 0, 0)": [23, 26, 35, 44, 52, 61, 62, 63, 71, 83, 83, 85, 91, 102, 107, 114, 123, 136, 145, 162, 169, 172, 176, 179, 180, 183, 184, 186, 197, 199, 212, 220, 234, 259, 266, 271, 281, 281, 286, 289, 295, 297, 569, 572, 682, 686, 840, 845, 847, 847, 849, 850, 871, 889, 909, 912, 933, 933, 953, 962, 971, 976, 998, 1008, 1044, 1051, 1147, 1149, 1180, 1181, 1182, 1186, 1245, 1253, 1260, 1265, 1305, 1306, 1328, 1329, 1356, 1358, 1371, 1373, 1463, 1466, 1471, 1480, 1486, 1489, 1495, 1500, 3046, 3047, 3048, 3049, 3056, 3057, 3064, 3068, 3123, 3124, 3127, 3127, 3137, 3138, 3138, 3140], "q = (1/2, 1/2, 1/2)": [26, 33, 35, 43, 43, 63, 72, 73, 76, 78, 85, 86, 92, 99, 104, 106, 134, 136, 157, 157, 164, 170, 185, 187, 189, 193, 195, 195, 199, 201, 215, 217, 233, 236, 274, 275, 283, 285, 286, 287, 293, 296, 571, 571, 684, 684, 838, 843, 845, 846, 849, 850, 875, 876, 911, 912, 932, 932, 954, 962, 974, 978, 1000, 1002, 1045, 1046, 1147, 1147, 1179, 1179, 1183, 1184, 1249, 1249, 1263, 1263, 1306, 1306, 1328, 1328, 1358, 1358, 1372, 1373, 1462, 1463, 1477, 1478, 1486, 1490, 1495, 1499, 3047, 3047, 3048, 3048, 3056, 3057, 3066, 3066, 3124, 3124, 3127, 3127, 3137, 3138, 3138, 3139], "q = (1/2, 1/2, 0)": [26, 31, 39, 47, 48, 52, 58, 63, 65, 78, 89, 92, 97, 102, 105, 115, 129, 129, 148, 160, 162, 166, 168, 176, 180, 186, 188, 194, 201, 210, 211, 217, 235, 260, 262, 272, 281, 283, 285, 288, 294, 299, 569, 572, 682, 686, 841, 841, 846, 846, 849, 851, 871, 886, 910, 913, 932, 933, 958, 959, 974, 984, 998, 1004, 1044, 1048, 1146, 1149, 1179, 1180, 1182, 1185, 1245, 1253, 1260, 1265, 1305, 1306, 1327, 1328, 1356, 1360, 1372, 1373, 1463, 1466, 1472, 1480, 1487, 1487, 1498, 1499, 3047, 3047, 3048, 3048, 3056, 3057, 3064, 3067, 3123, 3124, 3127, 3127, 3137, 3137, 3139, 3139], "q = (0, 0, 1/2)": [27, 27, 35, 35, 60, 60, 70, 70, 71, 71, 83, 83, 95, 95, 107, 107, 134, 134, 162, 162, 165, 165, 184, 184, 191, 191, 194, 194, 201, 201, 219, 219, 242, 242, 275, 275, 283, 283, 285, 285, 297, 297, 571, 571, 684, 684, 838, 838, 845, 845, 850, 850, 875, 875, 912, 912, 932, 932, 959, 959, 976, 976, 1000, 1000, 1045, 1045, 1146, 1146, 1179, 1179, 1184, 1184, 1249, 1249, 1262, 1262, 1306, 1306, 1328, 1328, 1359, 1359, 1373, 1373, 1462, 1462, 1477, 1477, 1489, 1489, 1498, 1498, 3047, 3047, 3048, 3048, 3057, 3057, 3066, 3066, 3124, 3124, 3127, 3127, 3137, 3137, 3139, 3139], "q = (1, 0, 1/2)": [32, 32, 37, 37, 58, 58, 71, 71, 72, 72, 89, 89, 95, 95, 105, 105, 133, 133, 165, 165, 169, 169, 182, 182, 188, 188, 191, 191, 198, 198, 218, 218, 232, 232, 274, 274, 283, 283, 287, 287, 294, 294, 571, 571, 684, 684, 843, 843, 845, 845, 849, 849, 875, 875, 911, 911, 932, 932, 958, 958, 975, 975, 1002, 1002, 1046, 1046, 1148, 1148, 1180, 1180, 1184, 1184, 1249, 1249, 1263, 1263, 1306, 1306, 1328, 1328, 1357, 1357, 1372, 1372, 1463, 1463, 1477, 1477, 1487, 1487, 1498, 1498, 3047, 3047, 3048, 3048, 3056, 3056, 3066, 3066, 3124, 3124, 3127, 3127, 3137, 3137, 3139, 3139]}, "dispersion_cm-1": {"(ζ, 0, 0)": {"ζ = 0": [0, 0, 0, 45, 51, 59, 60, 61, 64, 84, 85, 86, 90, 103, 111, 115, 127, "…", 3127, 3127, 3137, 3138, 3139, 3139], "ζ = 1/2*": [18, 24, 32, 45, 52, 54, 58, 61, 67, 74, 88, 91, 94, 105, 108, "…", 3127, 3137, 3137, 3139, 3139], "ζ = 1": [22, 26, 35, 44, 52, 61, 62, 63, 71, 83, 83, 85, 91, 102, 107, "…", 3127, 3137, 3138, 3138, 3140]}, "(0, ζ, 0)": {"ζ = 0": [0, 0, 0, 45, 51, 59, 60, 60, 64, 81, 84, 86, 90, 103, 111, 115, 126, "…", 3127, 3127, 3137, 3138, 3139, 3139], "ζ = 1/2*": [21, 23, 36, 44, 49, 59, 60, 63, 68, 82, 85, 88, 93, 103, 104, "…", 3127, 3127, 3137, 3138, 3138, 3139], "ζ = 1": [22, 26, 35, 44, 52, 61, 62, 63, 71, 83, 83, 85, 91, 102, 107, "…", 3127, 3137, 3138, 3138, 3140]}, "(0, 0, ζ)": {"ζ = 0": [0, 0, 0, 45, 51, 59, 60, 60, 64, 82, 84, 86, 90, 103, 111, 115, 130, "…", 3127, 3127, 3137, 3138, 3139, 3139], "ζ = 1/4*": [15, 16, 38, 38, 55, 58, 61, 62, 69, 78, 81, 86, 93, 102, 107, "…", 3127, 3137, 3138, 3139, 3139], "ζ = 1/2": [27, 27, 35, 35, 60, 60, 70, 70, 71, 71, 83, 83, 95, 95, 107, 107, 134, 134, 162, 162, 165, 165, 184, 184, 191, 191, 194, 194, 201, 201, "…", 3066, 3066, 3124, 3124, 3127, 3127, 3137, 3137, 3139, 3139]}}, "density_of_states": {"bin_width_cm-1": 200, "percent_of_modes": [27, 12, 2, 2, 16, 8, 11, 7, 0, 0, 0, 0, 0, 0, 0, 15]}, "mean_frequency_cm-1": 1035, "mean_frequency_by_element_cm-1": {"Np": 132, "H": 1695, "C": 801, "O": 472, "Cl": 161}, "debye_temperature_of_the_mean_frequency_K": 1986, "widest_gap_cm-1": 1545, "branch_groups": [{"branches": 16, "range_cm-1": [0, 117], "kinetic_energy_percent": {"C": 29, "Np": 28, "Cl": 25}}, {"branches": 26, "range_cm-1": [123, 300], "kinetic_energy_percent": {"O": 38, "Cl": 30, "C": 16, "H": 11}}, {"branches": 2, "range_cm-1": [569, 573], "kinetic_energy_percent": {"H": 53, "C": 41}}, {"branches": 2, "range_cm-1": [682, 686], "kinetic_energy_percent": {"C": 44, "H": 33, "O": 23}}, {"branches": 6, "range_cm-1": [836, 856], "kinetic_energy_percent": {"C": 37, "H": 34, "O": 29}}, {"branches": 2, "range_cm-1": [870, 889], "kinetic_energy_percent": {"O": 92}}, {"branches": 2, "range_cm-1": [909, 913], "kinetic_energy_percent": {"H": 64, "C": 32}}, {"branches": 2, "range_cm-1": [932, 933], "kinetic_energy_percent": {"C": 68, "H": 32}}, {"branches": 2, "range_cm-1": [953, 962], "kinetic_energy_percent": {"H": 45, "C": 34, "O": 19}}, {"branches": 4, "range_cm-1": [971, 1008], "kinetic_energy_percent": {"O": 44, "C": 33, "H": 17}}, {"branches": 2, "range_cm-1": [1044, 1051], "kinetic_energy_percent": {"H": 58, "C": 39}}, {"branches": 2, "range_cm-1": [1145, 1149], "kinetic_energy_percent": {"H": 54, "C": 45}}, {"branches": 4, "range_cm-1": [1178, 1186], "kinetic_energy_percent": {"H": 69, "C": 27}}, {"branches": 2, "range_cm-1": [1245, 1253], "kinetic_energy_percent": {"H": 84, "C": 15}}, {"branches": 2, "range_cm-1": [1260, 1265], "kinetic_energy_percent": {"H": 81, "C": 18}}, {"branches": 2, "range_cm-1": [1305, 1306], "kinetic_energy_percent": {"H": 70, "C": 29}}, {"branches": 2, "range_cm-1": [1327, 1329], "kinetic_energy_percent": {"H": 77, "C": 23}}, {"branches": 2, "range_cm-1": [1356, 1361], "kinetic_energy_percent": {"H": 75, "C": 20}}, {"branches": 2, "range_cm-1": [1371, 1374], "kinetic_energy_percent": {"H": 75, "C": 25}}, {"branches": 8, "range_cm-1": [1462, 1501], "kinetic_energy_percent": {"H": 92}}, {"branches": 4, "range_cm-1": [3046, 3049], "kinetic_energy_percent": {"H": 94}}, {"branches": 4, "range_cm-1": [3056, 3068], "kinetic_energy_percent": {"H": 94}}, {"branches": 4, "range_cm-1": [3123, 3127], "kinetic_energy_percent": {"H": 91}}, {"branches": 4, "range_cm-1": [3137, 3140], "kinetic_energy_percent": {"H": 91}}], "zero_point_energy_meV_per_atom": 192.6, "vibrational_free_energy_meV_per_atom": {"50 K": 192, "100 K": 190, "200 K": 181, "298 K": 168, "600 K": 106, "1000 K": -16}, "vibrational_entropy_J_per_K_mol_atoms": {"50 K": 2.3, "100 K": 5.6, "200 K": 10.9, "298 K": 14.9, "600 K": 24.5, "1000 K": 33.7}, "isochoric_heat_capacity_J_per_K_mol_atoms": {"50 K": 3.3, "100 K": 6.3, "200 K": 9.1, "298 K": 11.1, "600 K": 16.3, "1000 K": 19.8}, "isochoric_specific_heat_at_298_K_J_per_g_K": 0.485, "mean_on_site_force_constant_N_per_m": {"Np": 762, "H": 230, "C": 800, "O": 326, "Cl": 67}, "rms_displacement_along_one_axis_at_298_K_Å": {"Np": 0.129, "H": 0.263, "C": 0.184, "O": 0.162, "Cl": 0.182}, "rms_displacement_along_one_axis_at_0_K_Å": {"Np": 0.036, "H": 0.149, "C": 0.078, "O": 0.069, "Cl": 0.067}, "rms_displacement_by_axis_at_298_K_Å": {"Np": {"a": 0.137, "b": 0.135, "c": 0.109}, "H": {"a": 0.251, "b": 0.232, "c": 0.297}, "C": {"a": 0.176, "b": 0.155, "c": 0.21}, "O": {"a": 0.15, "b": 0.172, "c": 0.164}, "Cl": {"a": 0.245, "b": 0.137, "c": 0.117}}}, "structure": {"cell": {"a": 10.532, "b": 9.938, "c": 8.681, "beta": 110.82}, "sites": [["Np", "4e", 0, 0.0586, 0.25], ["H", "8f", 0.0752, 0.4676, 0.9368], ["H", "8f", 0.1358, 0.4033, 0.786], ["H", "8f", 0.1582, 0.3712, 0.1881], ["H", "8f", 0.1972, 0.3375, 0.4016], ["C", "8f", 0.0731, 0.4812, 0.8112], ["C", "8f", 0.1217, 0.379, 0.2909], ["O", "4e", 0, 0.2946, 0.25], ["O", "8f", 0.1772, 0.0614, 0.3275], ["Cl", "8f", 0, 0.158, 0.5549]], "relaxed_in": "r²SCAN+rVV10", "starting_structure": "a measured one from the Crystallography Open Database"}, "ground_state": {"method": "r²SCAN+rVV10", "program": "dft", "energy_above_hull_meV_per_atom": 171, "magnetic_order": "antiferromagnetic", "kind_of_order_is_decided_in_this_method": false}, "notes_on_the_results": {"notes": ["The optical frequencies at Γ are without the shift of the longitudinal modes, which takes none above the highest.", "The zone's boundary is listed only where a wave doubles the cell. The softest mode there has 55% of its kinetic energy on Np, 21% on Cl, 12% on O and 10% on C, and moves the atoms mostly along b.", "The forces are those of its calculated antiferromagnetic order at 0 K.", "The remaining notes are on the crystal's structure and ground state.", "Its volume ends 6% smaller than in the measured structure from which it began. The calculation leaves out thermal and zero-point expansion.", "The magnetic order is undecided, since the lowest states are too close to rank with confidence.", "The gap depends on the order: in r²SCAN+rVV10 and on the same k-points, another state, with a net moment of 1.0 μB per formula unit, has a gap that is 0.15 eV narrower."]}, "run_times": {"this_property": ["r²SCAN+rVV10 single point, 249 runs (spin-polarised): from 2.4 min (36 atoms, 72 k-points) to 17 min (72 atoms, 36 k-points) on 16 vCPUs, summing to 40 h.", "PBEsol+U single point, 2 runs (36 atoms, 24 k-points, spin-polarised): 33 to 49 s each on 4 vCPUs (AMD EPYC).", "PBEsol+U search for the lowest filling of the orbitals (36 atoms, 9 k-points, spin-polarised, light settings): 51 s on 4 vCPUs (AMD EPYC).", "PBEsol+U relaxation, 2 runs (36 atoms, spin-polarised): 2.0 min (100 k-points, 2 steps) and 5.6 min (24 k-points, 25 steps) on 16 vCPUs (AMD EPYC).", "PBEsol+U single point with band energies, 2 runs (36 atoms, 100 k-points, spin-polarised): 96 s (bands at 81 k-points) and 1.7 min (bands at 58 k-points) on 16 vCPUs (AMD EPYC).", "PBEsol+U DFPT permittivity and Born charges with their ground state (36 atoms, 45 k-points, 96-point k-mesh for the field's response in a reduced basis, spin-polarised): 6.3 min on 16 vCPUs (AMD EPYC).", "phonopy, phonon spectrum and thermal properties from given force constants (36 atoms): 29 s on 4 vCPUs (Intel Xeon).", "phonopy, phonon density of states from given force constants (36 atoms): 5 s on 4 vCPUs (AMD EPYC).", "phonopy, phonon dispersion from given force constants (36 atoms): 3 s on 4 vCPUs (Intel Xeon).", "Together these used 638 vCPU-hours."]}}